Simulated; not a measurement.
{"material": "Mg on AlSb(110)", "family": "semiconductors under one contact", "design": {"semiconductor": "AlSb", "face": "(110)", "contact": "Mg"}, "name": "Mg on AlSb(110)", "semiconductor": "AlSb", "semiconductor_face": "(110)", "contact": "Mg", "contact_structure": "hcp", "contact_space_group": "P6_3/mmc", "spin": "none, so any magnetic order is left out", "terminating_element": null, "segregated_element": null, "method": "Periodic cells of alternating semiconductor and contact, each with two interfaces and its own orientation of the contact, which takes the strain. The learned potential PET-MAD chose each cell's endings and arrangement. Our DFT code then relaxed all but the semiconductor's middle in r²SCAN (PAW, 480 eV). A barrier joins r²SCAN's Fermi level to the bulk's HSE06 band edges through the electrostatic potential in that middle, with spin–orbit coupling in the valence edge. It and the interface energy are means of the cell's two interfaces. The interface energy is against the bulk semiconductor and the strained contact, whose strain energy is the learned potential's, at the chemical potentials given, which are in the middle of any range that is left free, and against the pure element for any added atoms. That with no reservoir has each cell at the potentials that favour it least, of those that the two crystals allow. A relaxation has settled once its forces are under 0.12 eV/Å and the next step promises under 0.03 eV, or once they are under 0.35 eV/Å and two steps have gained under 0.03 eV.", "check_against_measurements": {"summary": "The calculated electron barriers were compared with 84 published values, for cleanly laid metals and a few silicides on 16 semiconductors, and their difference between two semiconductors under one contact was 0.42 eV off (root mean square), or 0.38 eV without two partly finished cases. Diamond, SiC, GaN and ZnO were then set aside, as their barriers had been 0.6 to 1.2 eV off in separate checks of changing the contact, and on the other eleven it was 0.30 eV off, against 0.58 eV for predicting none, with barriers that were 0.16 eV too low on average, and nearly 0.4 eV on ZnS, ZnTe and CdTe. The difference between two contacts on one III–V crystal was worse than predicting none, and so was that between two nitrides or other such compounds on Si or Ge. On Ge, counting a later comparison, six of the seven contacts that were calculated under 0.35 eV measure 0.49 to 0.60. The ordered alloys, InAs, GaSb, AlSb, AlP, BP, BAs, BeTe, CdSe, the polar faces of CdS, compound contacts on any of these but Si and Ge, hole barriers, interface energies and the effect of changing the face are unchecked.", "properties": {"electron barrier": {"bar": "missed, with an error in a change of 0.42 eV, against a bar of 0.40 and 1.50 for predicting no change, once two partly finished cases are counted", "least_change_taken_as_resolved": "0.45 eV"}}, "failed": {"a barrier's change between two contacts on one III–V crystal": "an error in a change of 0.22 eV, against a bar of 0.40 and 0.17 for predicting no change", "a barrier's change between two nitrides or other such compounds on Si or Ge": "an error in a change of 0.36 eV, against a bar of 0.40 and 0.26 for predicting no change"}}, "notes": ["every interface is clean and at 0 K; the search lets the outer 3 to 4 Å of each crystal mix, which for a reactive metal can take up most or all of the contact, as that may be only 11 Å thick", "the search is short and can miss the lowest arrangement, and the barriers have no image lowering or band bending", "the k-mesh is shifted to leave out the zone's centre, so states at a band's very edge aren't sampled; a negative barrier means that the Fermi level lies in the band, and its size is rough", "VASP supplied the band edges' small steps from the k-mesh to the true extrema, and the spin–orbit shift"], "caution": "Some of these results are doubtful; see the notes after them.", "electron_barrier_eV": 0.82, "hole_barrier_eV": 0.75, "hse06_band_gap_eV": 1.57, "interface_energy_J_per_m2": 0.18, "interface_energy_with_no_reservoir_J_per_m2": 0.32, "values_are": "means over the cells", "cells_without_a_result": 0, "barrier_standard_error_eV": 0.08, "barrier_standard_error_is": "from the difference between a cell's two interfaces", "chemical_potentials_against_the_elements_eV": {"Al": -0.27, "Sb": -0.27, "Mg": 0.0}, "cells": [{"contact_face": "(10-11)", "contact_strains_percent": [3.1, -6.1], "area_angstrom2": 108.0, "formula": "Al48Mg72Sb55", "electron_barrier_eV": 0.97, "hole_barrier_eV": 0.61, "interface_energy_J_per_m2": 0.1, "k_mesh": [4, 2, 1], "largest_force_eV_per_angstrom": 0.058, "relaxation_settled": true, "thickest_mixed_layer_angstrom": 2.8, "contact_atoms": 72, "contact_atoms_over_3.6_angstrom_from_the_semiconductors": 41, "structure_from_the_learned_potential": {"lattice_angstrom": [[0.0, 6.18, 0.0], [-17.48, 0.0, 0.0], [-8.559, -4.409, 43.616]], "species": ["Mg", "Mg", "Mg", "Mg", "Mg", "Mg", "Mg", "Mg", "Mg", "Mg", "Mg", "Mg", "Mg", "Sb", "Mg", "Mg", "Mg", "Mg", "Mg", "Sb", "Mg", "Mg", "Mg", "Sb", "Mg", "Sb", "Mg", "Sb", "Mg", "Al", "Sb", "Al", "Sb", "Sb", "Sb", "Al", "Al", "Sb", "Al", "Sb", "Al", "Sb", "Al", "Sb", "Al", "Sb", "Al", "Al", "Al", "Sb", "Al", "Sb", "Sb", "Sb", "Al", "Al", "Al", "Al", "Al", "Sb", "Sb", "Sb", "Sb", "Al", "Al", "Al", "Al", "Sb", "Sb", "Sb", "Sb", "Al", "Al", "Al", "Al", "Sb", "Sb", "Sb", "Sb", "Al", "Al", "Al", "Al", "Sb", "Sb", "Sb", "Sb", "Al", "Al", "Al", "Al", "Sb", "Sb", "Sb", "Sb", "Al", "Al", "Al", "Al", "Sb", "Sb", "Sb", "Sb", "Al", "Sb", "Al", "Sb", "Al", "Al", "Sb", "Sb", "Al", "Al", "Sb", "Sb", "Sb", "Al", "Sb", "Al", "Mg", "Sb", "Sb", "Sb", "Al", "Al", "Al", "Sb", "Mg", "Mg", "Mg", "Mg", "Mg", "Mg", "Sb", "Mg", "Mg", "Mg", "Mg", "Mg", "Mg", "Mg", "Mg", "Mg", "Mg", "Mg", "Mg", "Mg", "Mg", "Mg", "Mg", "Mg", "Mg", "Mg", "Mg", "Mg", "Mg", "Mg", "Mg", "Mg", "Mg", "Mg", "Mg", "Mg", "Mg", "Mg", "Mg", "Mg", "Mg", "Mg", "Mg", "Mg", "Mg", "Mg", "Mg", "Mg"], "cartesian_positions_angstrom": [[-6.383, 6.532, -19.409], [-9.124, 4.944, -19.251], [-0.298, 2.024, -19.185], [-11.951, 3.571, -19.036], [-15.057, 3.528, -19.249], [-3.185, 0.511, -18.792], [-9.114, 1.903, -19.308], [-6.329, 3.467, -19.327], [-14.976, 6.622, -19.286], [-3.102, 3.675, -18.797], [-17.758, 5.136, -19.116], [-11.714, 0.459, -18.696], [-5.25, 5.102, -16.869], [-1.768, 2.066, -16.657], [-10.138, 3.091, -16.736], [-8.403, 6.454, -16.745], [-13.573, 2.056, -16.825], [-13.718, 5.129, -16.88], [-16.487, 0.866, -16.544], [-6.022, 1.871, -16.823], [-1.974, 5.253, -16.277], [-3.981, 1.425, -14.764], [-11.202, 0.464, -15.314], [-17.176, 5.143, -14.512], [-15.284, 3.089, -14.412], [-4.183, 4.714, -14.248], [-6.665, 3.252, -14.356], [-8.931, 4.861, -14.388], [-1.654, 3.316, -13.957], [-11.071, 3.125, -14.099], [-13.075, 4.834, -14.118], [-17.405, 0.053, -12.064], [-6.534, 1.545, -12.122], [-15.302, 1.667, -12.006], [-2.197, 1.469, -11.991], [-4.403, 6.118, -11.948], [-8.736, 0.03, -12.037], [-10.915, 1.575, -11.926], [-13.172, 0.113, -11.882], [0.0, 4.635, -9.897], [-2.169, 3.068, -9.836], [-8.707, 4.639, -9.868], [-6.562, 3.032, -9.879], [-4.379, 4.572, -9.798], [-15.295, 3.109, -9.798], [-13.111, 4.655, -9.784], [-10.915, 3.148, -9.768], [-0.005, 6.156, -7.673], [-4.375, 6.181, -7.642], [-2.179, 1.535, -7.648], [-8.723, 6.17, -7.656], [-15.309, 1.544, -7.638], [-6.555, 1.546, -7.658], [-10.907, 1.54, -7.639], [-13.114, 0.026, -7.619], [-10.925, 3.09, -5.463], [-6.555, 3.09, -5.463], [-2.185, 3.09, -5.463], [-15.295, 3.09, -5.463], [-13.11, 4.635, -5.463], [-8.74, 4.635, -5.463], [-4.37, 4.635, -5.463], [0.0, 4.635, -5.463], [-8.74, 0.0, -3.278], [-4.37, 0.0, -3.278], [0.0, 0.0, -3.278], [-13.11, 0.0, -3.278], [-10.925, 1.545, -3.278], [-6.555, 1.545, -3.278], [-2.185, 1.545, -3.278], [-15.295, 1.545, -3.278], [-6.555, 3.09, -1.092], [-2.185, 3.09, -1.092], [-15.295, 3.09, -1.092], [-10.925, 3.09, -1.092], [-8.74, 4.635, -1.092], [-4.37, 4.635, -1.092], [0.0, 4.635, -1.092], [-13.11, 4.635, -1.092], [-4.37, 0.0, 1.092], [0.0, 0.0, 1.092], [-13.11, 0.0, 1.092], [-8.74, 0.0, 1.092], [-6.555, 1.545, 1.092], [-2.185, 1.545, 1.092], [-15.295, 1.545, 1.092], [-10.925, 1.545, 1.092], [-2.185, 3.09, 3.278], [-15.295, 3.09, 3.278], [-10.925, 3.09, 3.278], [-6.555, 3.09, 3.278], [-4.37, 4.635, 3.278], [0.0, 4.635, 3.278], [-13.11, 4.635, 3.278], [-8.74, 4.635, 3.278], [0.0, 0.0, 5.463], [-13.11, 0.0, 5.463], [-8.74, 0.0, 5.463], [-4.37, 0.0, 5.463], [-2.185, 1.545, 5.463], [-15.295, 1.545, 5.463], [-10.925, 1.545, 5.463], [-6.555, 1.545, 5.463], [-15.306, 3.095, 7.639], [-4.388, 4.591, 7.635], [-6.59, 3.095, 7.639], [-13.115, 4.628, 7.646], [-10.913, 3.107, 7.635], [-2.176, 3.073, 7.636], [0.007, 4.633, 7.663], [-8.741, 4.672, 7.678], [-4.416, 0.035, 9.741], [-13.149, 0.057, 9.771], [-2.187, 1.441, 9.74], [-15.311, 1.598, 9.863], [-10.926, 1.528, 9.808], [0.028, 6.175, 9.851], [-6.554, 1.61, 9.871], [-8.712, 6.202, 9.885], [-2.248, 3.111, 11.855], [-13.124, 4.762, 12.006], [-8.76, 4.631, 12.067], [-4.479, 4.914, 12.09], [-10.97, 3.014, 12.012], [-15.286, 3.024, 12.152], [-6.524, 3.036, 12.172], [-17.43, 4.732, 12.108], [-5.203, 0.708, 14.112], [-13.872, 0.581, 14.101], [-10.938, 5.012, 14.149], [-2.164, 5.282, 14.052], [-16.638, 2.133, 14.63], [-7.915, 5.332, 14.759], [-2.417, 1.998, 14.524], [-13.804, 3.536, 14.626], [-7.895, 2.232, 14.692], [-5.08, 3.697, 14.656], [-16.523, 5.231, 14.771], [-11.077, 1.886, 14.543], [-15.356, 0.636, 17.118], [-6.683, 3.73, 17.249], [-3.878, -0.923, 16.992], [-1.035, 0.54, 16.707], [-9.796, 3.656, 16.783], [-12.622, 2.175, 17.097], [-12.555, -0.888, 16.882], [-1.104, 3.71, 16.663], [-6.608, 0.65, 17.147], [-9.74, 0.563, 16.82], [-3.914, 2.15, 17.052], [-15.427, 3.699, 17.217], [-5.436, 2.192, 19.751], [-2.639, 3.698, 19.45], [-8.558, 2.164, 19.291], [-11.361, 0.634, 19.524], [-14.141, -0.908, 19.684], [-17.289, -0.938, 19.191], [-5.434, -0.895, 19.724], [-2.631, 0.608, 19.434], [-8.554, -0.922, 19.276], [-11.36, 3.734, 19.534], [-14.181, 2.177, 19.747], [-17.336, 2.152, 19.183], [-7.317, 0.636, 21.785], [-4.212, 0.667, 22.221], [-10.138, -0.873, 22.033], [-12.928, -2.414, 22.293], [-16.07, 3.707, 21.707], [-1.44, 2.141, 21.944], [-7.323, 3.728, 21.776], [-4.21, -2.436, 22.249], [-10.148, 2.206, 22.047], [-12.952, 0.662, 22.266], [-16.098, 0.602, 21.681], [-18.899, -0.943, 21.878]]}, "structure_relaxed_in_r2scan": {"lattice_angstrom": [[0.0, 6.18, 0.0], [-17.48, 0.0, 0.0], [-8.58, -4.434, 43.549]], "species": ["Mg", "Mg", "Mg", "Mg", "Mg", "Mg", "Mg", "Mg", "Mg", "Mg", "Mg", "Mg", "Mg", "Sb", "Mg", "Mg", "Mg", "Mg", "Mg", "Sb", "Mg", "Mg", "Mg", "Sb", "Mg", "Sb", "Mg", "Sb", "Mg", "Al", "Sb", "Al", "Sb", "Sb", "Sb", "Al", "Al", "Sb", "Al", "Sb", "Al", "Sb", "Al", "Sb", "Al", "Sb", "Al", "Al", "Al", "Sb", "Al", "Sb", "Sb", "Sb", "Al", "Al", "Al", "Al", "Al", "Sb", "Sb", "Sb", "Sb", "Al", "Al", "Al", "Al", "Sb", "Sb", "Sb", "Sb", "Al", "Al", "Al", "Al", "Sb", "Sb", "Sb", "Sb", "Al", "Al", "Al", "Al", "Sb", "Sb", "Sb", "Sb", "Al", "Al", "Al", "Al", "Sb", "Sb", "Sb", "Sb", "Al", "Al", "Al", "Al", "Sb", "Sb", "Sb", "Sb", "Al", "Sb", "Al", "Sb", "Al", "Al", "Sb", "Sb", "Al", "Al", "Sb", "Sb", "Sb", "Al", "Sb", "Al", "Mg", "Sb", "Sb", "Sb", "Al", "Al", "Al", "Sb", "Mg", "Mg", "Mg", "Mg", "Mg", "Mg", "Sb", "Mg", "Mg", "Mg", "Mg", "Mg", "Mg", "Mg", "Mg", "Mg", "Mg", "Mg", "Mg", "Mg", "Mg", "Mg", "Mg", "Mg", "Mg", "Mg", "Mg", "Mg", "Mg", "Mg", "Mg", "Mg", "Mg", "Mg", "Mg", "Mg", "Mg", "Mg", "Mg", "Mg", "Mg", "Mg", "Mg", "Mg", "Mg", "Mg", "Mg", "Mg"], "cartesian_positions_angstrom": [[-6.401, 6.542, -19.37], [-9.146, 4.942, -19.229], [-0.312, 2.046, -19.169], [-12.005, 3.588, -19.022], [-15.081, 3.545, -19.286], [-3.198, 0.506, -18.75], [-9.123, 1.903, -19.282], [-6.335, 3.464, -19.273], [-15.019, 6.626, -19.325], [-3.089, 3.668, -18.768], [-17.772, 5.136, -19.095], [-11.773, 0.476, -18.718], [-5.232, 5.093, -16.875], [-1.794, 2.05, -16.643], [-10.19, 3.044, -16.756], [-8.384, 6.474, -16.75], [-13.645, 2.06, -16.887], [-13.783, 5.142, -16.861], [-16.501, 0.94, -16.542], [-5.971, 1.837, -16.798], [-1.979, 5.234, -16.299], [-3.96, 1.404, -14.766], [-11.23, 0.438, -15.428], [-17.169, 5.152, -14.535], [-15.271, 3.099, -14.427], [-4.187, 4.697, -14.246], [-6.656, 3.234, -14.358], [-8.913, 4.864, -14.4], [-1.649, 3.319, -13.981], [-11.002, 3.098, -14.095], [-13.023, 4.794, -14.121], [-17.403, 0.04, -12.077], [-6.529, 1.548, -12.106], [-15.287, 1.643, -12.017], [-2.186, 1.476, -11.989], [-4.393, 6.129, -11.963], [-8.726, 0.021, -12.042], [-10.9, 1.573, -11.905], [-13.146, 0.088, -11.912], [0.01, 4.633, -9.888], [-2.167, 3.073, -9.837], [-8.702, 4.637, -9.862], [-6.551, 3.039, -9.872], [-4.37, 4.586, -9.806], [-15.285, 3.099, -9.815], [-13.111, 4.658, -9.784], [-10.912, 3.152, -9.764], [0.001, 6.162, -7.675], [-4.366, 6.18, -7.647], [-2.175, 1.54, -7.645], [-8.723, 6.173, -7.658], [-15.304, 1.547, -7.637], [-6.55, 1.543, -7.652], [-10.909, 1.544, -7.632], [-13.111, 0.024, -7.622], [-10.925, 3.09, -5.463], [-6.555, 3.09, -5.463], [-2.185, 3.09, -5.463], [-15.295, 3.09, -5.463], [-13.11, 4.635, -5.463], [-8.74, 4.635, -5.463], [-4.37, 4.635, -5.463], [0.0, 4.635, -5.463], [-8.74, 0.0, -3.278], [-4.37, 0.0, -3.278], [0.0, 0.0, -3.278], [-13.11, 0.0, -3.278], [-10.925, 1.545, -3.278], [-6.555, 1.545, -3.278], [-2.185, 1.545, -3.278], [-15.295, 1.545, -3.278], [-6.555, 3.09, -1.092], [-2.185, 3.09, -1.092], [-15.295, 3.09, -1.092], [-10.925, 3.09, -1.092], [-8.74, 4.635, -1.092], [-4.37, 4.635, -1.092], [0.0, 4.635, -1.092], [-13.11, 4.635, -1.092], [-4.37, 0.0, 1.092], [0.0, 0.0, 1.092], [-13.11, 0.0, 1.092], [-8.74, 0.0, 1.092], [-6.555, 1.545, 1.092], [-2.185, 1.545, 1.092], [-15.295, 1.545, 1.092], [-10.925, 1.545, 1.092], [-2.185, 3.09, 3.278], [-15.295, 3.09, 3.278], [-10.925, 3.09, 3.278], [-6.555, 3.09, 3.278], [-4.37, 4.635, 3.278], [0.0, 4.635, 3.278], [-13.11, 4.635, 3.278], [-8.74, 4.635, 3.278], [0.0, 0.0, 5.463], [-13.11, 0.0, 5.463], [-8.74, 0.0, 5.463], [-4.37, 0.0, 5.463], [-2.185, 1.545, 5.463], [-15.295, 1.545, 5.463], [-10.925, 1.545, 5.463], [-6.555, 1.545, 5.463], [-15.306, 3.108, 7.641], [-4.384, 4.607, 7.634], [-6.581, 3.104, 7.643], [-13.116, 4.638, 7.642], [-10.914, 3.111, 7.645], [-2.178, 3.079, 7.643], [0.002, 4.643, 7.657], [-8.741, 4.674, 7.673], [-4.414, 0.041, 9.75], [-13.153, 0.074, 9.767], [-2.195, 1.468, 9.752], [-15.314, 1.619, 9.863], [-10.93, 1.552, 9.827], [0.025, 6.194, 9.844], [-6.551, 1.622, 9.868], [-8.71, 6.214, 9.879], [-2.24, 3.143, 11.884], [-13.128, 4.787, 12.006], [-8.751, 4.659, 12.066], [-4.495, 4.93, 12.11], [-10.964, 3.067, 12.021], [-15.292, 3.07, 12.15], [-6.529, 3.028, 12.196], [-17.429, 4.765, 12.101], [-5.136, 0.679, 14.241], [-13.827, 0.538, 14.214], [-10.924, 5.036, 14.183], [-2.169, 5.247, 14.133], [-16.596, 2.111, 14.651], [-7.897, 5.304, 14.786], [-2.32, 2.015, 14.538], [-13.798, 3.53, 14.633], [-7.842, 2.196, 14.729], [-5.064, 3.693, 14.68], [-16.526, 5.227, 14.782], [-11.032, 1.905, 14.533], [-15.35, 0.629, 17.135], [-6.67, 3.71, 17.275], [-3.852, -0.932, 16.975], [-1.039, 0.528, 16.706], [-9.771, 3.644, 16.792], [-12.605, 2.142, 17.088], [-12.553, -0.918, 16.921], [-1.094, 3.697, 16.673], [-6.596, 0.625, 17.158], [-9.718, 0.56, 16.801], [-3.898, 2.141, 17.032], [-15.413, 3.684, 17.234], [-5.448, 2.177, 19.749], [-2.642, 3.695, 19.418], [-8.564, 2.151, 19.235], [-11.364, 0.63, 19.514], [-14.15, -0.916, 19.685], [-17.282, -0.951, 19.184], [-5.426, -0.916, 19.72], [-2.632, 0.595, 19.431], [-8.566, -0.935, 19.23], [-11.376, 3.721, 19.532], [-14.18, 2.172, 19.733], [-17.336, 2.146, 19.163], [-7.366, 0.63, 21.726], [-4.247, 0.656, 22.22], [-10.157, -0.876, 21.984], [-12.942, -2.437, 22.288], [-16.09, 3.705, 21.7], [-1.463, 2.119, 21.917], [-7.362, 3.72, 21.694], [-4.237, -2.456, 22.232], [-10.165, 2.188, 22.004], [-12.974, 0.654, 22.258], [-16.11, 0.588, 21.651], [-18.92, -0.961, 21.847]]}}, {"contact_face": "(10-11)", "contact_strains_percent": [1.0, -4.1], "area_angstrom2": 108.0, "formula": "Al42Mg69Sb50", "electron_barrier_eV": 0.71, "hole_barrier_eV": 0.86, "interface_energy_J_per_m2": 0.17, "rough_electron_barriers_at_the_semiconductors_upper_and_lower_faces_from_the_field_in_its_middle_eV": [0.46, 0.97], "depth_of_the_deepest_atom_whose_bonding_differs_from_the_bulks_angstrom": 4.4, "k_mesh": [4, 2, 1], "largest_force_eV_per_angstrom": 0.091, "relaxation_settled": true, "thickest_mixed_layer_angstrom": 4.6, "contact_atoms": 69, "contact_atoms_over_3.6_angstrom_from_the_semiconductors": 38, "structure_from_the_learned_potential": {"lattice_angstrom": [[4.37, 6.18, 0.0], [-13.11, 6.18, 0.0], [-3.368, 1.902, 39.565]], "species": ["Mg", "Mg", "Mg", "Mg", "Mg", "Mg", "Mg", "Mg", "Mg", "Mg", "Mg", "Mg", "Mg", "Mg", "Mg", "Mg", "Mg", "Mg", "Sb", "Sb", "Mg", "Mg", "Mg", "Sb", "Sb", "Sb", "Sb", "Sb", "Sb", "Al", "Al", "Al", "Al", "Sb", "Al", "Al", "Al", "Al", "Sb", "Sb", "Sb", "Al", "Al", "Al", "Al", "Sb", "Sb", "Sb", "Sb", "Al", "Al", "Al", "Al", "Sb", "Sb", "Sb", "Sb", "Al", "Al", "Al", "Al", "Sb", "Sb", "Sb", "Sb", "Al", "Al", "Al", "Al", "Sb", "Sb", "Sb", "Sb", "Al", "Al", "Al", "Al", "Sb", "Sb", "Sb", "Sb", "Al", "Al", "Al", "Al", "Sb", "Sb", "Sb", "Sb", "Al", "Al", "Sb", "Al", "Sb", "Al", "Sb", "Sb", "Al", "Al", "Sb", "Al", "Sb", "Sb", "Al", "Sb", "Mg", "Sb", "Al", "Sb", "Mg", "Al", "Sb", "Sb", "Mg", "Mg", "Mg", "Mg", "Mg", "Mg", "Sb", "Mg", "Mg", "Sb", "Mg", "Mg", "Mg", "Mg", "Mg", "Mg", "Mg", "Mg", "Mg", "Mg", "Mg", "Mg", "Mg", "Mg", "Mg", "Mg", "Mg", "Mg", "Mg", "Mg", "Mg", "Mg", "Mg", "Mg", "Mg", "Mg", "Mg", "Mg", "Mg", "Mg", "Mg", "Mg", "Mg", "Mg", "Mg", "Mg", "Mg", "Mg"], "cartesian_positions_angstrom": [[-0.315, 2.343, -15.566], [-7.674, 8.433, -15.447], [-1.017, 5.447, -15.292], [-8.355, 11.563, -15.316], [-1.825, 8.498, -15.289], [-6.906, 5.359, -15.25], [-4.779, 7.647, -15.158], [-3.983, 4.68, -15.105], [-5.449, 10.778, -15.089], [-3.234, 1.596, -15.037], [1.844, 4.68, -14.949], [-10.627, 7.617, -14.888], [-9.152, 9.589, -12.984], [-3.77, 9.618, -12.868], [0.305, 3.376, -12.707], [-4.769, 3.326, -12.618], [-8.449, 6.378, -12.609], [3.965, 6.331, -12.399], [-6.468, 8.283, -12.323], [-2.207, 2.184, -12.264], [0.285, 6.27, -12.299], [-4.56, 6.2, -12.319], [-6.58, 11.096, -12.183], [-2.183, 7.554, -11.868], [-10.913, 7.696, -11.794], [-8.699, 4.709, -9.971], [-8.739, 10.879, -9.914], [0.072, 4.698, -9.888], [-4.464, 4.682, -9.874], [-2.197, 3.257, -9.778], [-6.524, 9.307, -9.744], [-2.22, 9.218, -9.738], [-10.89, 9.301, -9.648], [-2.177, 1.58, -7.684], [-8.728, 6.145, -7.681], [4.355, 6.185, -7.658], [0.028, 6.194, -7.65], [-4.389, 6.167, -7.644], [-6.56, 7.706, -7.634], [-2.195, 7.675, -7.597], [-10.907, 7.668, -7.582], [-6.555, 9.27, -5.463], [-6.555, 3.09, -5.463], [-10.925, 9.27, -5.463], [-2.185, 3.09, -5.463], [-8.74, 4.635, -5.463], [-4.37, 4.635, -5.463], [-8.74, 10.816, -5.463], [0.0, 4.635, -5.463], [-8.74, 6.18, -3.278], [-4.37, 6.18, -3.278], [0.0, 0.0, -3.278], [0.0, 6.18, -3.278], [-6.555, 7.725, -3.278], [-2.185, 7.725, -3.278], [-10.925, 7.725, -3.278], [-2.185, 1.545, -3.278], [-6.555, 9.27, -1.092], [-6.555, 3.09, -1.092], [-10.925, 9.27, -1.092], [-2.185, 3.09, -1.092], [-8.74, 4.635, -1.092], [-4.37, 4.635, -1.092], [-8.74, 10.816, -1.092], [0.0, 4.635, -1.092], [-8.74, 6.18, 1.092], [-4.37, 6.18, 1.092], [0.0, 0.0, 1.092], [0.0, 6.18, 1.092], [-6.555, 7.725, 1.092], [-2.185, 7.725, 1.092], [-10.925, 7.725, 1.092], [-2.185, 1.545, 1.092], [-6.555, 9.27, 3.278], [-6.555, 3.09, 3.278], [2.185, 3.09, 3.278], [-2.185, 3.09, 3.278], [-8.74, 4.635, 3.278], [-4.37, 4.635, 3.278], [-8.74, 10.816, 3.278], [0.0, 4.635, 3.278], [-8.74, 6.18, 5.463], [-4.37, 6.18, 5.463], [0.0, 0.0, 5.463], [0.0, 6.18, 5.463], [-6.555, 7.725, 5.463], [-2.185, 7.725, 5.463], [-10.925, 7.725, 5.463], [-2.185, 1.545, 5.463], [-6.531, 9.227, 7.602], [-2.198, 3.13, 7.607], [0.007, 4.637, 7.636], [-10.924, 9.285, 7.63], [-4.399, 4.628, 7.657], [-2.203, 9.25, 7.657], [-8.719, 10.84, 7.71], [-8.742, 4.68, 7.722], [-0.082, 6.232, 9.762], [-4.285, 6.14, 9.849], [-2.291, 1.627, 9.824], [-0.118, 0.156, 9.865], [-2.214, 7.767, 9.849], [-10.934, 7.789, 9.863], [-8.648, 6.356, 9.891], [-6.434, 7.752, 9.888], [-6.533, 10.677, 10.112], [-0.087, 4.734, 11.948], [2.167, 3.319, 11.952], [-8.681, 10.943, 12.056], [-6.567, 3.152, 12.12], [-2.152, 2.937, 12.16], [-8.828, 4.89, 12.174], [-4.226, 4.79, 12.216], [-6.452, 8.921, 12.553], [-10.778, 5.65, 14.137], [1.138, 5.955, 14.208], [-5.063, 6.63, 14.281], [-1.898, 5.08, 14.376], [-4.034, 2.812, 14.412], [-11.106, 8.504, 14.467], [-1.041, 1.816, 14.597], [-8.191, 7.782, 14.738], [-2.476, 8.087, 14.804], [-7.75, 4.747, 14.867], [-9.235, 10.893, 14.883], [0.266, 3.898, 16.622], [-6.969, 9.935, 16.665], [-0.479, 6.921, 16.743], [-12.154, 6.811, 16.783], [-5.58, 3.843, 16.888], [-6.393, 6.805, 16.946], [-2.619, 2.997, 17.097], [-3.425, 5.973, 17.124], [2.406, 6.085, 17.124], [-4.16, 8.979, 17.217], [-9.251, 5.891, 17.217], [-9.912, 9.026, 17.257], [-2.043, 8.051, 19.283], [-7.17, 4.922, 19.299], [-7.872, 8.032, 19.27], [-8.622, 11.147, 19.207], [-0.589, 1.915, 19.166], [-1.33, 5.006, 19.205], [-4.938, 7.128, 19.656], [-5.72, 10.223, 19.656], [-10.801, 7.14, 19.621], [1.565, 4.088, 19.612], [0.871, 7.178, 19.622], [-4.207, 4.063, 19.685], [-3.614, 9.246, 21.736], [-8.74, 6.149, 21.726], [-9.451, 9.21, 21.656], [2.927, 6.117, 21.698], [-2.113, 3.018, 21.683], [-2.873, 6.177, 21.709], [-6.487, 8.354, 22.104], [-7.246, 11.433, 22.113], [0.767, 2.142, 22.081], [-0.002, 5.251, 22.147], [-0.685, 8.344, 22.13], [-5.793, 5.295, 22.109]]}, "structure_relaxed_in_r2scan": {"lattice_angstrom": [[4.37, 6.18, 0.0], [-13.11, 6.18, 0.0], [-3.327, 1.879, 39.73]], "species": ["Mg", "Mg", "Mg", "Mg", "Mg", "Mg", "Mg", "Mg", "Mg", "Mg", "Mg", "Mg", "Mg", "Mg", "Mg", "Mg", "Mg", "Mg", "Sb", "Sb", "Mg", "Mg", "Mg", "Sb", "Sb", "Sb", "Sb", "Sb", "Sb", "Al", "Al", "Al", "Al", "Sb", "Al", "Al", "Al", "Al", "Sb", "Sb", "Sb", "Al", "Al", "Al", "Al", "Sb", "Sb", "Sb", "Sb", "Al", "Al", "Al", "Al", "Sb", "Sb", "Sb", "Sb", "Al", "Al", "Al", "Al", "Sb", "Sb", "Sb", "Sb", "Al", "Al", "Al", "Al", "Sb", "Sb", "Sb", "Sb", "Al", "Al", "Al", "Al", "Sb", "Sb", "Sb", "Sb", "Al", "Al", "Al", "Al", "Sb", "Sb", "Sb", "Sb", "Al", "Al", "Sb", "Al", "Sb", "Al", "Sb", "Sb", "Al", "Al", "Sb", "Al", "Sb", "Sb", "Al", "Sb", "Mg", "Sb", "Al", "Sb", "Mg", "Al", "Sb", "Sb", "Mg", "Mg", "Mg", "Mg", "Mg", "Mg", "Sb", "Mg", "Mg", "Sb", "Mg", "Mg", "Mg", "Mg", "Mg", "Mg", "Mg", "Mg", "Mg", "Mg", "Mg", "Mg", "Mg", "Mg", "Mg", "Mg", "Mg", "Mg", "Mg", "Mg", "Mg", "Mg", "Mg", "Mg", "Mg", "Mg", "Mg", "Mg", "Mg", "Mg", "Mg", "Mg", "Mg", "Mg", "Mg", "Mg", "Mg", "Mg"], "cartesian_positions_angstrom": [[-0.328, 2.345, -15.667], [-7.694, 8.436, -15.531], [-1.036, 5.451, -15.376], [-8.372, 11.574, -15.346], [-1.831, 8.501, -15.41], [-6.902, 5.358, -15.323], [-4.801, 7.637, -15.246], [-3.976, 4.673, -15.168], [-5.463, 10.778, -15.174], [-3.258, 1.608, -15.083], [1.822, 4.684, -15.02], [-10.652, 7.623, -14.959], [-9.158, 9.545, -13.07], [-3.796, 9.534, -12.954], [0.33, 3.308, -12.844], [-4.803, 3.289, -12.752], [-8.44, 6.367, -12.731], [3.94, 6.3, -12.429], [-6.483, 8.236, -12.135], [-2.206, 2.193, -12.227], [0.29, 6.248, -12.335], [-4.539, 6.201, -12.369], [-6.581, 11.05, -12.293], [-2.17, 7.55, -11.786], [-10.904, 7.663, -11.784], [-8.695, 4.725, -9.945], [-8.738, 10.9, -9.884], [0.068, 4.693, -9.871], [-4.455, 4.683, -9.863], [-2.197, 3.246, -9.762], [-6.518, 9.343, -9.685], [-2.215, 9.232, -9.716], [-10.884, 9.298, -9.662], [-2.18, 1.583, -7.658], [-8.725, 6.158, -7.678], [4.356, 6.198, -7.653], [0.028, 6.192, -7.656], [-4.392, 6.172, -7.655], [-6.56, 7.717, -7.599], [-2.193, 7.681, -7.577], [-10.908, 7.685, -7.575], [-6.555, 9.27, -5.463], [-6.555, 3.09, -5.463], [-10.925, 9.27, -5.463], [-2.185, 3.09, -5.463], [-8.74, 4.635, -5.463], [-4.37, 4.635, -5.463], [-8.74, 10.816, -5.463], [0.0, 4.635, -5.463], [-8.74, 6.18, -3.278], [-4.37, 6.18, -3.278], [0.0, 0.0, -3.278], [0.0, 6.18, -3.278], [-6.555, 7.725, -3.278], [-2.185, 7.725, -3.278], [-10.925, 7.725, -3.278], [-2.185, 1.545, -3.278], [-6.555, 9.27, -1.092], [-6.555, 3.09, -1.092], [-10.925, 9.27, -1.092], [-2.185, 3.09, -1.092], [-8.74, 4.635, -1.092], [-4.37, 4.635, -1.092], [-8.74, 10.816, -1.092], [0.0, 4.635, -1.092], [-8.74, 6.18, 1.092], [-4.37, 6.18, 1.092], [0.0, 0.0, 1.092], [0.0, 6.18, 1.092], [-6.555, 7.725, 1.092], [-2.185, 7.725, 1.092], [-10.925, 7.725, 1.092], [-2.185, 1.545, 1.092], [-6.555, 9.27, 3.278], [-6.555, 3.09, 3.278], [2.185, 3.09, 3.278], [-2.185, 3.09, 3.278], [-8.74, 4.635, 3.278], [-4.37, 4.635, 3.278], [-8.74, 10.816, 3.278], [0.0, 4.635, 3.278], [-8.74, 6.18, 5.463], [-4.37, 6.18, 5.463], [0.0, 0.0, 5.463], [0.0, 6.18, 5.463], [-6.555, 7.725, 5.463], [-2.185, 7.725, 5.463], [-10.925, 7.725, 5.463], [-2.185, 1.545, 5.463], [-6.532, 9.216, 7.608], [-2.193, 3.139, 7.604], [0.012, 4.647, 7.624], [-10.924, 9.278, 7.638], [-4.399, 4.631, 7.635], [-2.207, 9.252, 7.658], [-8.723, 10.841, 7.697], [-8.744, 4.683, 7.706], [-0.066, 6.256, 9.747], [-4.285, 6.126, 9.844], [-2.291, 1.668, 9.811], [-0.148, 0.147, 9.859], [-2.219, 7.768, 9.83], [-10.953, 7.768, 9.843], [-8.664, 6.334, 9.9], [-6.441, 7.74, 9.864], [-6.56, 10.664, 10.145], [-0.08, 4.77, 11.92], [2.138, 3.312, 11.916], [-8.719, 10.937, 12.009], [-6.583, 3.15, 12.124], [-2.135, 2.997, 12.152], [-8.853, 4.865, 12.153], [-4.25, 4.796, 12.196], [-6.49, 8.904, 12.562], [-10.705, 5.648, 14.225], [1.099, 5.926, 14.252], [-5.067, 6.661, 14.282], [-1.886, 5.02, 14.463], [-4.02, 2.757, 14.385], [-11.15, 8.519, 14.423], [-1.076, 1.831, 14.589], [-8.197, 7.791, 14.767], [-2.499, 8.1, 14.767], [-7.728, 4.79, 14.868], [-9.212, 10.898, 14.864], [0.252, 3.907, 16.634], [-6.988, 9.925, 16.701], [-0.485, 6.936, 16.747], [-12.152, 6.83, 16.806], [-5.572, 3.814, 16.911], [-6.378, 6.81, 16.98], [-2.627, 2.997, 17.102], [-3.42, 5.991, 17.188], [2.412, 6.083, 17.146], [-4.15, 8.993, 17.231], [-9.245, 5.911, 17.223], [-9.918, 9.048, 17.256], [-2.046, 8.05, 19.315], [-7.164, 4.934, 19.311], [-7.866, 8.031, 19.301], [-8.622, 11.152, 19.23], [-0.59, 1.909, 19.203], [-1.326, 5.002, 19.222], [-4.939, 7.124, 19.715], [-5.713, 10.233, 19.687], [-10.791, 7.158, 19.654], [1.56, 4.085, 19.641], [0.876, 7.176, 19.643], [-4.209, 4.063, 19.727], [-3.601, 9.229, 21.782], [-8.719, 6.14, 21.783], [-9.444, 9.216, 21.698], [2.925, 6.108, 21.754], [-2.1, 3.005, 21.73], [-2.861, 6.163, 21.749], [-6.479, 8.348, 22.163], [-7.236, 11.431, 22.154], [0.774, 2.137, 22.148], [0.008, 5.225, 22.204], [-0.677, 8.333, 22.2], [-5.783, 5.276, 22.176]]}}, {"contact_face": "(0001)", "contact_strains_percent": [5.7, -2.9], "area_angstrom2": 108.0, "formula": "Al45Mg68Sb52", "electron_barrier_eV": 0.84, "hole_barrier_eV": 0.73, "interface_energy_J_per_m2": 0.19, "rough_electron_barriers_at_the_semiconductors_upper_and_lower_faces_from_the_field_in_its_middle_eV": [0.73, 0.95], "k_mesh": [4, 2, 1], "largest_force_eV_per_angstrom": 0.052, "relaxation_settled": true, "thickest_mixed_layer_angstrom": 2.7, "contact_atoms": 68, "contact_atoms_over_3.6_angstrom_from_the_semiconductors": 38, "structure_from_the_learned_potential": {"lattice_angstrom": [[0.0, 6.18, 0.0], [-17.48, 0.0, 0.0], [-8.05, -2.901, 41.462]], "species": ["Mg", "Mg", "Mg", "Mg", "Mg", "Mg", "Mg", "Mg", "Mg", "Mg", "Mg", "Mg", "Sb", "Sb", "Mg", "Sb", "Mg", "Mg", "Mg", "Mg", "Mg", "Sb", "Sb", "Sb", "Mg", "Al", "Al", "Sb", "Al", "Al", "Al", "Sb", "Al", "Sb", "Sb", "Sb", "Al", "Sb", "Sb", "Al", "Al", "Sb", "Sb", "Al", "Al", "Al", "Al", "Al", "Al", "Sb", "Sb", "Sb", "Sb", "Al", "Al", "Al", "Al", "Sb", "Sb", "Sb", "Sb", "Al", "Al", "Al", "Al", "Sb", "Sb", "Sb", "Sb", "Al", "Al", "Al", "Al", "Sb", "Sb", "Sb", "Sb", "Al", "Al", "Al", "Al", "Sb", "Sb", "Sb", "Sb", "Al", "Al", "Al", "Al", "Sb", "Sb", "Sb", "Sb", "Sb", "Al", "Al", "Al", "Sb", "Al", "Sb", "Sb", "Al", "Sb", "Al", "Sb", "Al", "Al", "Sb", "Sb", "Mg", "Sb", "Mg", "Mg", "Sb", "Al", "Al", "Sb", "Sb", "Mg", "Mg", "Mg", "Mg", "Mg", "Mg", "Mg", "Mg", "Mg", "Mg", "Sb", "Mg", "Mg", "Mg", "Mg", "Mg", "Mg", "Mg", "Mg", "Mg", "Mg", "Mg", "Mg", "Mg", "Mg", "Mg", "Mg", "Mg", "Mg", "Mg", "Mg", "Mg", "Mg", "Mg", "Mg", "Mg", "Mg", "Mg", "Mg", "Mg", "Mg", "Mg", "Mg", "Mg", "Mg", "Mg", "Mg"], "cartesian_positions_angstrom": [[-4.38, 3.513, -17.012], [-7.196, 1.955, -16.963], [-1.509, 2.132, -16.874], [-12.989, 5.09, -16.844], [-4.398, 0.595, -16.945], [-9.899, 0.312, -16.897], [-1.802, 5.21, -16.474], [-10.233, 3.325, -16.685], [-15.992, 3.652, -16.715], [-16.198, 0.64, -16.77], [-13.23, 2.018, -16.616], [-7.104, 5.026, -16.319], [-4.539, 5.08, -14.701], [-17.252, 5.144, -14.448], [-11.629, 0.642, -14.5], [-9.282, 5.088, -14.308], [-14.517, 5.978, -14.362], [-8.656, 2.238, -14.15], [-4.342, 2.196, -14.158], [-17.288, 2.273, -14.052], [-12.051, 3.795, -13.881], [-2.083, 1.736, -12.271], [-6.591, 1.724, -12.219], [-15.225, 1.616, -12.073], [-4.324, 6.104, -12.042], [-13.004, 6.134, -11.959], [-17.458, 0.058, -11.919], [-10.946, 1.758, -11.932], [-8.731, 0.112, -11.912], [-2.202, 3.028, -9.912], [-6.548, 3.075, -9.896], [-0.026, 4.592, -9.836], [-15.289, 3.101, -9.84], [-4.36, 4.56, -9.798], [-8.708, 4.67, -9.803], [-13.133, 4.678, -9.746], [-10.932, 3.21, -9.703], [-2.179, 1.531, -7.68], [-6.536, 1.555, -7.679], [-4.364, 6.151, -7.661], [-0.01, 6.166, -7.652], [-15.321, 1.56, -7.656], [-10.906, 1.542, -7.631], [-8.705, 0.028, -7.614], [-13.13, 0.06, -7.587], [-10.925, 3.09, -5.463], [-6.555, 3.09, -5.463], [-2.185, 3.09, -5.463], [-15.295, 3.09, -5.463], [-13.11, 4.635, -5.463], [-8.74, 4.635, -5.463], [-4.37, 4.635, -5.463], [0.0, 4.635, -5.463], [-8.74, 0.0, -3.278], [-4.37, 0.0, -3.278], [0.0, 0.0, -3.278], [-13.11, 0.0, -3.278], [-10.925, 1.545, -3.278], [-6.555, 1.545, -3.278], [-2.185, 1.545, -3.278], [-15.295, 1.545, -3.278], [-6.555, 3.09, -1.092], [-2.185, 3.09, -1.092], [-15.295, 3.09, -1.092], [-10.925, 3.09, -1.092], [-8.74, 4.635, -1.092], [-4.37, 4.635, -1.092], [0.0, 4.635, -1.092], [-13.11, 4.635, -1.092], [-4.37, 0.0, 1.092], [0.0, 0.0, 1.092], [-13.11, 0.0, 1.092], [-8.74, 0.0, 1.092], [-6.555, 1.545, 1.092], [-2.185, 1.545, 1.092], [-15.295, 1.545, 1.092], [-10.925, 1.545, 1.092], [-2.185, 3.09, 3.278], [-15.295, 3.09, 3.278], [-10.925, 3.09, 3.278], [-6.555, 3.09, 3.278], [-4.37, 4.635, 3.278], [0.0, 4.635, 3.278], [-13.11, 4.635, 3.278], [-8.74, 4.635, 3.278], [0.0, 0.0, 5.463], [-13.11, 0.0, 5.463], [-8.74, 0.0, 5.463], [-4.37, 0.0, 5.463], [-2.185, 1.545, 5.463], [-15.295, 1.545, 5.463], [-10.925, 1.545, 5.463], [-6.555, 1.545, 5.463], [-8.761, 4.591, 7.611], [-6.558, 3.082, 7.638], [-15.313, 3.1, 7.63], [-2.164, 3.084, 7.63], [-4.352, 4.587, 7.634], [-10.949, 3.075, 7.645], [-13.111, 4.636, 7.668], [-0.014, 4.652, 7.682], [-8.77, 6.101, 9.77], [-6.539, 1.469, 9.784], [-13.109, 0.103, 9.771], [-15.319, 1.565, 9.801], [-0.02, 0.048, 9.847], [-4.343, 6.094, 9.808], [-2.218, 1.606, 9.863], [-10.906, 1.613, 9.895], [-15.322, 3.238, 11.96], [-8.709, 4.607, 12.041], [-4.937, 1.977, 12.124], [-8.157, 1.685, 12.153], [-13.105, 5.038, 12.13], [-2.124, 3.125, 12.125], [-11.057, 3.168, 12.154], [-0.114, 5.011, 12.264], [-4.279, 4.962, 12.292], [-2.202, 0.259, 13.836], [-12.229, 0.903, 14.086], [-6.512, 4.28, 14.096], [-15.371, 5.376, 14.24], [-9.319, 5.837, 14.539], [-0.441, 2.995, 14.501], [-6.467, 1.282, 14.703], [-9.523, 2.665, 14.623], [-3.535, 2.997, 14.645], [-12.365, 3.911, 14.667], [-15.064, 2.104, 14.663], [-1.808, 4.949, 16.771], [-16.48, 0.633, 16.893], [-7.52, 5.372, 16.937], [-4.548, 0.312, 16.8], [-10.672, 0.924, 16.965], [-16.321, 3.79, 16.969], [-7.856, 2.294, 17.167], [-13.476, 5.5, 16.996], [-1.881, 1.871, 16.99], [-10.558, 4.038, 17.092], [-4.959, 3.4, 17.13], [-13.422, 2.391, 17.1], [-15.321, 5.243, 19.483], [-15.347, 2.132, 19.532], [-0.746, 0.426, 19.542], [-3.638, 5.169, 19.499], [-0.771, 3.538, 19.495], [-3.629, 2.078, 19.596], [-6.498, 0.792, 19.535], [-9.434, 5.522, 19.516], [-6.616, 3.875, 19.621], [-9.536, 2.405, 19.652], [-12.393, 0.76, 19.542], [-12.4, 3.861, 19.58], [-13.513, 5.411, 21.981], [-13.554, 2.319, 22.101], [-16.404, 0.724, 22.187], [-1.879, 5.138, 22.151], [-16.381, 3.798, 22.01], [-1.78, 2.054, 22.118], [-4.734, 0.554, 22.149], [-7.668, 5.379, 22.1], [-4.781, 3.653, 22.155], [-7.714, 2.266, 22.216], [-10.564, 0.812, 22.102], [-10.564, 3.886, 22.134]]}, "structure_relaxed_in_r2scan": {"lattice_angstrom": [[0.0, 6.18, 0.0], [-17.48, 0.0, 0.0], [-8.053, -2.882, 41.433]], "species": ["Mg", "Mg", "Mg", "Mg", "Mg", "Mg", "Mg", "Mg", "Mg", "Mg", "Mg", "Mg", "Sb", "Sb", "Mg", "Sb", "Mg", "Mg", "Mg", "Mg", "Mg", "Sb", "Sb", "Sb", "Mg", "Al", "Al", "Sb", "Al", "Al", "Al", "Sb", "Al", "Sb", "Sb", "Sb", "Al", "Sb", "Sb", "Al", "Al", "Sb", "Sb", "Al", "Al", "Al", "Al", "Al", "Al", "Sb", "Sb", "Sb", "Sb", "Al", "Al", "Al", "Al", "Sb", "Sb", "Sb", "Sb", "Al", "Al", "Al", "Al", "Sb", "Sb", "Sb", "Sb", "Al", "Al", "Al", "Al", "Sb", "Sb", "Sb", "Sb", "Al", "Al", "Al", "Al", "Sb", "Sb", "Sb", "Sb", "Al", "Al", "Al", "Al", "Sb", "Sb", "Sb", "Sb", "Sb", "Al", "Al", "Al", "Sb", "Al", "Sb", "Sb", "Al", "Sb", "Al", "Sb", "Al", "Al", "Sb", "Sb", "Mg", "Sb", "Mg", "Mg", "Sb", "Al", "Al", "Sb", "Sb", "Mg", "Mg", "Mg", "Mg", "Mg", "Mg", "Mg", "Mg", "Mg", "Mg", "Sb", "Mg", "Mg", "Mg", "Mg", "Mg", "Mg", "Mg", "Mg", "Mg", "Mg", "Mg", "Mg", "Mg", "Mg", "Mg", "Mg", "Mg", "Mg", "Mg", "Mg", "Mg", "Mg", "Mg", "Mg", "Mg", "Mg", "Mg", "Mg", "Mg", "Mg", "Mg", "Mg", "Mg", "Mg", "Mg", "Mg"], "cartesian_positions_angstrom": [[-4.362, 3.504, -16.997], [-7.154, 1.954, -16.927], [-1.527, 2.123, -16.85], [-12.987, 5.09, -16.862], [-4.377, 0.579, -16.936], [-9.885, 0.335, -16.874], [-1.778, 5.197, -16.434], [-10.243, 3.344, -16.66], [-16.049, 3.641, -16.711], [-16.254, 0.61, -16.747], [-13.286, 2.021, -16.587], [-7.096, 5.026, -16.319], [-4.551, 5.07, -14.689], [-17.227, 5.108, -14.392], [-11.607, 0.679, -14.507], [-9.314, 5.089, -14.3], [-14.515, 5.969, -14.381], [-8.698, 2.207, -14.22], [-4.353, 2.164, -14.234], [-17.269, 2.229, -14.123], [-12.026, 3.812, -13.905], [-2.072, 1.747, -12.292], [-6.616, 1.747, -12.252], [-15.242, 1.622, -12.062], [-4.329, 6.135, -12.061], [-13.022, 6.148, -11.962], [-17.466, 0.056, -11.928], [-10.947, 1.74, -11.905], [-8.731, 0.113, -11.925], [-2.191, 3.04, -9.934], [-6.557, 3.081, -9.917], [-0.021, 4.609, -9.824], [-15.291, 3.101, -9.838], [-4.363, 4.573, -9.816], [-8.712, 4.681, -9.802], [-13.135, 4.674, -9.754], [-10.929, 3.21, -9.698], [-2.188, 1.541, -7.684], [-6.534, 1.561, -7.682], [-4.363, 6.149, -7.672], [-0.015, 6.174, -7.651], [-15.319, 1.562, -7.647], [-10.912, 1.546, -7.619], [-8.705, 0.03, -7.62], [-13.128, 0.054, -7.602], [-10.925, 3.09, -5.463], [-6.555, 3.09, -5.463], [-2.185, 3.09, -5.463], [-15.295, 3.09, -5.463], [-13.11, 4.635, -5.463], [-8.74, 4.635, -5.463], [-4.37, 4.635, -5.463], [0.0, 4.635, -5.463], [-8.74, 0.0, -3.278], [-4.37, 0.0, -3.278], [0.0, 0.0, -3.278], [-13.11, 0.0, -3.278], [-10.925, 1.545, -3.278], [-6.555, 1.545, -3.278], [-2.185, 1.545, -3.278], [-15.295, 1.545, -3.278], [-6.555, 3.09, -1.092], [-2.185, 3.09, -1.092], [-15.295, 3.09, -1.092], [-10.925, 3.09, -1.092], [-8.74, 4.635, -1.092], [-4.37, 4.635, -1.092], [0.0, 4.635, -1.092], [-13.11, 4.635, -1.092], [-4.37, 0.0, 1.092], [0.0, 0.0, 1.092], [-13.11, 0.0, 1.092], [-8.74, 0.0, 1.092], [-6.555, 1.545, 1.092], [-2.185, 1.545, 1.092], [-15.295, 1.545, 1.092], [-10.925, 1.545, 1.092], [-2.185, 3.09, 3.278], [-15.295, 3.09, 3.278], [-10.925, 3.09, 3.278], [-6.555, 3.09, 3.278], [-4.37, 4.635, 3.278], [0.0, 4.635, 3.278], [-13.11, 4.635, 3.278], [-8.74, 4.635, 3.278], [0.0, 0.0, 5.463], [-13.11, 0.0, 5.463], [-8.74, 0.0, 5.463], [-4.37, 0.0, 5.463], [-2.185, 1.545, 5.463], [-15.295, 1.545, 5.463], [-10.925, 1.545, 5.463], [-6.555, 1.545, 5.463], [-8.751, 4.6, 7.599], [-6.552, 3.078, 7.654], [-15.312, 3.092, 7.645], [-2.167, 3.09, 7.635], [-4.356, 4.602, 7.63], [-10.942, 3.085, 7.653], [-13.117, 4.638, 7.658], [-0.007, 4.652, 7.666], [-8.773, 6.096, 9.777], [-6.536, 1.48, 9.805], [-13.117, 0.102, 9.773], [-15.326, 1.572, 9.817], [-0.017, 0.034, 9.852], [-4.339, 6.09, 9.832], [-2.207, 1.598, 9.85], [-10.913, 1.612, 9.888], [-15.328, 3.26, 11.992], [-8.734, 4.584, 12.003], [-4.929, 1.95, 12.182], [-8.155, 1.686, 12.194], [-13.094, 5.052, 12.133], [-2.16, 3.116, 12.12], [-11.067, 3.134, 12.174], [-0.132, 5.018, 12.271], [-4.283, 4.947, 12.303], [-2.285, 0.269, 13.86], [-12.244, 0.904, 14.162], [-6.552, 4.258, 14.082], [-15.317, 5.331, 14.321], [-9.317, 5.836, 14.486], [-0.436, 3.054, 14.506], [-6.463, 1.246, 14.695], [-9.535, 2.643, 14.625], [-3.562, 2.991, 14.643], [-12.364, 3.931, 14.67], [-15.112, 2.085, 14.674], [-1.808, 4.975, 16.767], [-16.464, 0.626, 16.888], [-7.551, 5.369, 16.914], [-4.568, 0.395, 16.871], [-10.619, 0.887, 16.97], [-16.275, 3.78, 16.965], [-7.832, 2.3, 17.175], [-13.47, 5.497, 16.956], [-1.863, 1.897, 17.009], [-10.526, 4.002, 17.084], [-4.972, 3.476, 17.138], [-13.381, 2.372, 17.06], [-15.31, 5.262, 19.492], [-15.34, 2.144, 19.529], [-0.75, 0.444, 19.557], [-3.659, 5.19, 19.515], [-0.78, 3.566, 19.5], [-3.648, 2.094, 19.57], [-6.516, 0.781, 19.525], [-9.445, 5.494, 19.507], [-6.646, 3.875, 19.614], [-9.55, 2.375, 19.629], [-12.373, 0.754, 19.528], [-12.38, 3.857, 19.562], [-13.463, 5.394, 21.965], [-13.523, 2.308, 22.084], [-16.392, 0.705, 22.189], [-1.868, 5.145, 22.144], [-16.366, 3.799, 22.004], [-1.769, 2.062, 22.126], [-4.745, 0.567, 22.132], [-7.674, 5.384, 22.078], [-4.775, 3.664, 22.122], [-7.705, 2.261, 22.21], [-10.531, 0.788, 22.088], [-10.531, 3.884, 22.11]]}}, {"contact_face": "(10-11)", "contact_strains_percent": [3.1, -6.1], "area_angstrom2": 108.0, "formula": "Al47Mg72Sb53", "electron_barrier_eV": 0.77, "hole_barrier_eV": 0.8, "interface_energy_J_per_m2": 0.28, "rough_electron_barriers_at_the_semiconductors_upper_and_lower_faces_from_the_field_in_its_middle_eV": [0.9, 0.64], "k_mesh": [4, 2, 1], "largest_force_eV_per_angstrom": 0.081, "relaxation_settled": true, "thickest_mixed_layer_angstrom": 3.2, "contact_atoms": 72, "contact_atoms_over_3.6_angstrom_from_the_semiconductors": 40, "structure_from_the_learned_potential": {"lattice_angstrom": [[0.0, 6.18, 0.0], [-17.48, 0.0, 0.0], [-5.796, -1.586, 42.507]], "species": ["Mg", "Mg", "Mg", "Mg", "Mg", "Mg", "Mg", "Mg", "Mg", "Mg", "Mg", "Mg", "Mg", "Sb", "Mg", "Mg", "Mg", "Mg", "Mg", "Mg", "Mg", "Mg", "Mg", "Sb", "Sb", "Sb", "Mg", "Mg", "Sb", "Sb", "Al", "Al", "Sb", "Al", "Sb", "Al", "Al", "Sb", "Al", "Sb", "Sb", "Sb", "Al", "Al", "Sb", "Al", "Sb", "Al", "Al", "Sb", "Al", "Sb", "Al", "Al", "Al", "Al", "Sb", "Sb", "Sb", "Sb", "Al", "Al", "Al", "Al", "Sb", "Sb", "Sb", "Sb", "Al", "Al", "Al", "Al", "Sb", "Sb", "Sb", "Sb", "Al", "Al", "Al", "Al", "Sb", "Sb", "Sb", "Sb", "Al", "Al", "Al", "Al", "Sb", "Sb", "Sb", "Sb", "Al", "Al", "Al", "Al", "Sb", "Sb", "Sb", "Sb", "Sb", "Al", "Al", "Al", "Sb", "Sb", "Al", "Sb", "Al", "Sb", "Al", "Al", "Sb", "Sb", "Al", "Sb", "Mg", "Sb", "Sb", "Al", "Sb", "Al", "Sb", "Al", "Mg", "Mg", "Mg", "Mg", "Mg", "Mg", "Mg", "Sb", "Mg", "Mg", "Mg", "Mg", "Mg", "Mg", "Mg", "Mg", "Mg", "Mg", "Mg", "Mg", "Mg", "Mg", "Mg", "Mg", "Mg", "Mg", "Mg", "Mg", "Mg", "Mg", "Mg", "Mg", "Mg", "Mg", "Mg", "Mg", "Mg", "Mg", "Mg", "Mg", "Mg", "Mg", "Mg", "Mg", "Mg", "Mg", "Mg", "Mg"], "cartesian_positions_angstrom": [[-12.654, 5.076, -18.566], [-12.783, 2.06, -18.439], [-7.333, 2.022, -17.915], [-1.388, 3.516, -18.19], [-7.295, 5.121, -17.86], [-1.398, 0.395, -18.201], [-10.021, 0.547, -18.205], [-15.998, 1.803, -17.914], [-4.293, 1.936, -17.691], [-4.193, 5.032, -17.554], [-15.95, 4.889, -17.824], [-10.033, 3.588, -17.969], [-13.809, 0.358, -16.299], [-0.626, 2.031, -15.723], [-6.067, 3.445, -15.538], [-1.414, 5.128, -15.456], [-8.851, 1.926, -15.15], [-6.064, 0.449, -15.432], [-10.95, 5.56, -15.644], [-11.834, 2.487, -15.286], [-15.122, 2.814, -15.1], [-3.318, 2.064, -14.575], [-16.107, 5.965, -14.612], [-8.418, 4.986, -14.427], [-4.009, 4.987, -14.163], [-13.256, 4.748, -14.164], [-0.096, 3.41, -13.083], [-6.418, 4.434, -12.403], [-10.924, 1.706, -12.346], [-15.364, 1.632, -12.189], [-8.807, 0.112, -12.034], [-0.061, 6.128, -12.056], [-6.514, 1.602, -12.044], [-13.081, 0.11, -12.004], [-2.122, 1.675, -11.925], [-4.253, 0.145, -11.822], [-10.937, 3.084, -10.005], [-8.732, 4.633, -9.893], [-15.28, 3.086, -9.876], [-13.107, 4.67, -9.868], [-17.453, 4.647, -9.805], [-4.388, 4.618, -9.761], [-6.574, 3.01, -9.729], [-2.16, 3.129, -9.71], [-10.929, 1.592, -7.738], [-8.801, 6.158, -7.657], [-15.26, 1.558, -7.679], [-13.086, 6.178, -7.647], [-17.439, 0.022, -7.617], [-2.175, 1.519, -7.613], [-4.377, 6.196, -7.598], [-6.591, 1.488, -7.589], [-10.925, 3.09, -5.463], [-6.555, 3.09, -5.463], [-2.185, 3.09, -5.463], [-15.295, 3.09, -5.463], [-13.11, 4.635, -5.463], [-8.74, 4.635, -5.463], [-4.37, 4.635, -5.463], [0.0, 4.635, -5.463], [-8.74, 0.0, -3.278], [-4.37, 0.0, -3.278], [0.0, 0.0, -3.278], [-13.11, 0.0, -3.278], [-10.925, 1.545, -3.278], [-6.555, 1.545, -3.278], [-2.185, 1.545, -3.278], [-15.295, 1.545, -3.278], [-6.555, 3.09, -1.092], [-2.185, 3.09, -1.092], [-15.295, 3.09, -1.092], [-10.925, 3.09, -1.092], [-8.74, 4.635, -1.092], [-4.37, 4.635, -1.092], [0.0, 4.635, -1.092], [-13.11, 4.635, -1.092], [-4.37, 0.0, 1.092], [0.0, 0.0, 1.092], [-13.11, 0.0, 1.092], [-8.74, 0.0, 1.092], [-6.555, 1.545, 1.092], [-2.185, 1.545, 1.092], [-15.295, 1.545, 1.092], [-10.925, 1.545, 1.092], [-2.185, 3.09, 3.278], [-15.295, 3.09, 3.278], [-10.925, 3.09, 3.278], [-6.555, 3.09, 3.278], [-4.37, 4.635, 3.278], [0.0, 4.635, 3.278], [-13.11, 4.635, 3.278], [-8.74, 4.635, 3.278], [0.0, 0.0, 5.463], [-13.11, 0.0, 5.463], [-8.74, 0.0, 5.463], [-4.37, 0.0, 5.463], [-2.185, 1.545, 5.463], [-15.295, 1.545, 5.463], [-10.925, 1.545, 5.463], [-6.555, 1.545, 5.463], [-0.008, 4.601, 7.638], [-15.299, 3.113, 7.616], [-6.559, 3.081, 7.66], [-2.208, 3.058, 7.648], [-8.728, 4.652, 7.672], [-13.101, 4.632, 7.629], [-10.904, 3.104, 7.64], [-4.387, 4.622, 7.671], [-17.46, -0.016, 9.785], [-2.184, 1.423, 9.752], [-8.71, 0.043, 9.84], [-13.14, 0.109, 9.707], [-15.336, 1.598, 9.816], [-6.542, 1.586, 9.899], [-4.4, 6.16, 9.865], [-10.909, 1.569, 9.849], [-2.144, 3.045, 11.906], [-13.155, 4.75, 11.866], [-8.735, 4.723, 12.078], [-6.521, 3.005, 12.199], [-17.378, 4.84, 12.131], [-15.302, 2.971, 12.121], [-4.398, 4.732, 12.141], [-11.001, 3.101, 12.049], [-7.959, 0.442, 14.25], [-16.698, 0.443, 14.361], [-2.182, 5.155, 14.134], [-13.49, 3.34, 14.333], [-13.56, 6.573, 14.042], [-5.171, 1.954, 14.645], [-10.8, 4.975, 14.314], [-1.948, 1.893, 14.583], [-7.989, 3.4, 14.675], [-10.778, 1.854, 14.546], [-16.722, 3.482, 14.668], [-5.288, 5.056, 14.831], [-9.203, 5.04, 17.02], [-3.242, 3.55, 16.757], [-14.823, 1.893, 16.654], [-14.844, 5.027, 16.575], [-3.285, 0.382, 16.801], [-9.183, 1.931, 17.092], [-6.417, 0.433, 17.17], [-12.002, 3.47, 16.945], [-0.457, 5.053, 17.093], [-12.049, 0.369, 16.852], [-0.436, 1.942, 17.156], [-6.351, 3.489, 17.271], [-16.02, 3.488, 19.115], [-16.033, 0.388, 19.118], [-4.518, 5.053, 19.324], [-10.461, 3.5, 19.604], [-4.486, 1.96, 19.296], [-10.464, 0.403, 19.58], [-1.73, 3.49, 19.568], [-1.736, 0.399, 19.567], [-7.614, 5.036, 19.709], [-13.251, 5.039, 19.39], [-7.598, 1.944, 19.727], [-13.238, 1.942, 19.428], [-17.293, 5.048, 21.537], [-17.271, 1.939, 21.586], [-5.761, 0.403, 21.841], [-11.621, 5.047, 22.249], [-5.749, 3.494, 21.866], [-11.61, 1.949, 22.259], [-2.988, 4.998, 22.1], [-3.0, 1.91, 22.081], [-8.812, 0.392, 22.132], [-14.495, 0.42, 21.864], [-8.852, 3.483, 22.142], [-14.482, 3.5, 21.911]]}, "structure_relaxed_in_r2scan": {"lattice_angstrom": [[0.0, 6.18, 0.0], [-17.48, 0.0, 0.0], [-5.759, -1.503, 42.471]], "species": ["Mg", "Mg", "Mg", "Mg", "Mg", "Mg", "Mg", "Mg", "Mg", "Mg", "Mg", "Mg", "Mg", "Sb", "Mg", "Mg", "Mg", "Mg", "Mg", "Mg", "Mg", "Mg", "Mg", "Sb", "Sb", "Sb", "Mg", "Mg", "Sb", "Sb", "Al", "Al", "Sb", "Al", "Sb", "Al", "Al", "Sb", "Al", "Sb", "Sb", "Sb", "Al", "Al", "Sb", "Al", "Sb", "Al", "Al", "Sb", "Al", "Sb", "Al", "Al", "Al", "Al", "Sb", "Sb", "Sb", "Sb", "Al", "Al", "Al", "Al", "Sb", "Sb", "Sb", "Sb", "Al", "Al", "Al", "Al", "Sb", "Sb", "Sb", "Sb", "Al", "Al", "Al", "Al", "Sb", "Sb", "Sb", "Sb", "Al", "Al", "Al", "Al", "Sb", "Sb", "Sb", "Sb", "Al", "Al", "Al", "Al", "Sb", "Sb", "Sb", "Sb", "Sb", "Al", "Al", "Al", "Sb", "Sb", "Al", "Sb", "Al", "Sb", "Al", "Al", "Sb", "Sb", "Al", "Sb", "Mg", "Sb", "Sb", "Al", "Sb", "Al", "Sb", "Al", "Mg", "Mg", "Mg", "Mg", "Mg", "Mg", "Mg", "Sb", "Mg", "Mg", "Mg", "Mg", "Mg", "Mg", "Mg", "Mg", "Mg", "Mg", "Mg", "Mg", "Mg", "Mg", "Mg", "Mg", "Mg", "Mg", "Mg", "Mg", "Mg", "Mg", "Mg", "Mg", "Mg", "Mg", "Mg", "Mg", "Mg", "Mg", "Mg", "Mg", "Mg", "Mg", "Mg", "Mg", "Mg", "Mg", "Mg", "Mg"], "cartesian_positions_angstrom": [[-12.701, 5.018, -18.513], [-12.789, 2.0, -18.45], [-7.317, 2.021, -17.922], [-1.377, 3.481, -18.207], [-7.318, 5.118, -17.837], [-1.391, 0.354, -18.223], [-10.007, 0.529, -18.196], [-16.01, 1.792, -17.894], [-4.273, 1.935, -17.67], [-4.22, 5.045, -17.578], [-16.01, 4.88, -17.742], [-10.026, 3.583, -17.979], [-13.816, 0.371, -16.267], [-0.663, 2.008, -15.726], [-6.076, 3.433, -15.55], [-1.416, 5.106, -15.562], [-8.84, 1.919, -15.265], [-6.059, 0.464, -15.454], [-10.924, 5.552, -15.645], [-11.832, 2.472, -15.302], [-15.145, 2.872, -15.157], [-3.35, 2.034, -14.631], [-16.162, 5.988, -14.694], [-8.378, 5.011, -14.418], [-3.998, 4.975, -14.19], [-13.225, 4.738, -14.17], [-0.11, 3.441, -13.19], [-6.381, 4.394, -12.476], [-10.922, 1.727, -12.315], [-15.362, 1.642, -12.202], [-8.799, 0.111, -12.037], [-0.041, 6.121, -12.063], [-6.514, 1.597, -12.009], [-13.063, 0.118, -12.032], [-2.093, 1.684, -11.947], [-4.244, 0.153, -11.856], [-10.934, 3.087, -9.989], [-8.73, 4.642, -9.877], [-15.291, 3.087, -9.893], [-13.111, 4.676, -9.887], [-17.454, 4.665, -9.789], [-4.384, 4.627, -9.776], [-6.57, 3.013, -9.73], [-2.154, 3.132, -9.732], [-10.934, 1.588, -7.716], [-8.788, 6.166, -7.662], [-15.263, 1.568, -7.672], [-13.092, 6.172, -7.665], [-17.442, 0.033, -7.617], [-2.177, 1.532, -7.612], [-4.374, 6.194, -7.612], [-6.582, 1.499, -7.574], [-10.925, 3.09, -5.463], [-6.555, 3.09, -5.463], [-2.185, 3.09, -5.463], [-15.295, 3.09, -5.463], [-13.11, 4.635, -5.463], [-8.74, 4.635, -5.463], [-4.37, 4.635, -5.463], [0.0, 4.635, -5.463], [-8.74, 0.0, -3.278], [-4.37, 0.0, -3.278], [0.0, 0.0, -3.278], [-13.11, 0.0, -3.278], [-10.925, 1.545, -3.278], [-6.555, 1.545, -3.278], [-2.185, 1.545, -3.278], [-15.295, 1.545, -3.278], [-6.555, 3.09, -1.092], [-2.185, 3.09, -1.092], [-15.295, 3.09, -1.092], [-10.925, 3.09, -1.092], [-8.74, 4.635, -1.092], [-4.37, 4.635, -1.092], [0.0, 4.635, -1.092], [-13.11, 4.635, -1.092], [-4.37, 0.0, 1.092], [0.0, 0.0, 1.092], [-13.11, 0.0, 1.092], [-8.74, 0.0, 1.092], [-6.555, 1.545, 1.092], [-2.185, 1.545, 1.092], [-15.295, 1.545, 1.092], [-10.925, 1.545, 1.092], [-2.185, 3.09, 3.278], [-15.295, 3.09, 3.278], [-10.925, 3.09, 3.278], [-6.555, 3.09, 3.278], [-4.37, 4.635, 3.278], [0.0, 4.635, 3.278], [-13.11, 4.635, 3.278], [-8.74, 4.635, 3.278], [0.0, 0.0, 5.463], [-13.11, 0.0, 5.463], [-8.74, 0.0, 5.463], [-4.37, 0.0, 5.463], [-2.185, 1.545, 5.463], [-15.295, 1.545, 5.463], [-10.925, 1.545, 5.463], [-6.555, 1.545, 5.463], [-0.01, 4.607, 7.626], [-15.298, 3.115, 7.627], [-6.549, 3.087, 7.67], [-2.203, 3.063, 7.655], [-8.722, 4.657, 7.665], [-13.102, 4.642, 7.628], [-10.902, 3.114, 7.645], [-4.38, 4.634, 7.666], [-17.46, -0.017, 9.786], [-2.177, 1.449, 9.758], [-8.707, 0.05, 9.842], [-13.128, 0.112, 9.722], [-15.333, 1.595, 9.812], [-6.54, 1.599, 9.902], [-4.394, 6.173, 9.874], [-10.903, 1.585, 9.841], [-2.123, 3.073, 11.93], [-13.14, 4.734, 11.872], [-8.73, 4.734, 12.088], [-6.507, 3.024, 12.218], [-17.34, 4.854, 12.138], [-15.285, 2.965, 12.128], [-4.395, 4.744, 12.136], [-10.979, 3.096, 12.064], [-8.004, 0.411, 14.334], [-16.783, 0.396, 14.47], [-2.163, 5.098, 14.239], [-13.505, 3.334, 14.35], [-13.606, 6.567, 14.039], [-5.204, 1.937, 14.686], [-10.822, 4.969, 14.371], [-2.016, 1.886, 14.569], [-8.001, 3.38, 14.694], [-10.812, 1.837, 14.532], [-16.786, 3.451, 14.691], [-5.272, 5.044, 14.849], [-9.19, 5.009, 17.05], [-3.231, 3.518, 16.768], [-14.848, 1.878, 16.652], [-14.865, 5.0, 16.583], [-3.269, 0.362, 16.807], [-9.202, 1.899, 17.074], [-6.415, 0.422, 17.212], [-12.002, 3.451, 16.937], [-0.504, 5.034, 17.103], [-12.084, 0.368, 16.833], [-0.475, 1.922, 17.157], [-6.357, 3.474, 17.296], [-16.037, 3.475, 19.086], [-16.044, 0.374, 19.101], [-4.494, 5.035, 19.353], [-10.446, 3.498, 19.598], [-4.477, 1.939, 19.289], [-10.467, 0.4, 19.565], [-1.719, 3.491, 19.586], [-1.738, 0.394, 19.587], [-7.588, 5.044, 19.728], [-13.26, 5.034, 19.342], [-7.586, 1.95, 19.721], [-13.254, 1.947, 19.366], [-17.273, 5.043, 21.52], [-17.271, 1.948, 21.57], [-5.73, 0.391, 21.798], [-11.595, 5.08, 22.236], [-5.711, 3.495, 21.844], [-11.584, 1.99, 22.252], [-2.955, 5.013, 22.089], [-2.992, 1.944, 22.075], [-8.799, 0.419, 22.113], [-14.473, 0.445, 21.827], [-8.832, 3.496, 22.109], [-14.444, 3.515, 21.873]]}}], "notes_on_the_results": {"notes": ["in cells 1, 2, 3 and 4 the two interfaces together are rich in the semiconductor's anions, as the search could choose among a face's endings and add atoms; a real contact with fewer to draw on could have another barrier", "in all of its cells the two crystals have mixed, so the interface isn't abrupt: the barrier there is that of the mixed layer found, and not of the contact's own crystal and face, and the interface energy includes the heat of that reaction, as far as this thin cell and short search let it go", "the search could add or remove atoms at the chemical potentials given, as if from a reservoir, and the interface energy includes what that gained; had the two crystals been their only source, with pure elements left over, the same cells would give 0.32 J/m², or less if those elements reacted in turn", "in cell 1 the thin contact has sheared, changed its structure or lost its order, as most atoms in its middle have left its crystal's sites, and the interface energy includes what that gained"]}, "run_times": ["structure search with the learned potential PET-MAD, 4 runs (161 to 175 atoms): 570 to 881 s each on 16 vCPUs (AMD EPYC, Intel Xeon).", "r²SCAN relaxation in our DFT code, 4 runs (161 to 175 atoms): 181 to 515 s each on 16 vCPUs (AMD EPYC, Intel Xeon).", "r²SCAN single point in our DFT code (175 atoms): 755 s on 16 vCPUs (AMD EPYC).", "r²SCAN single point in our DFT code, 3 runs (161 to 172 atoms): 163 to 195 s each on 16 vCPUs (AMD EPYC)."]}